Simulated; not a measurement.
{"formula": "FePtSbO6", "space_group": "P-31c", "property": "Bader charges", "method": {"name": "r²SCAN+U (U = 2.5 eV on Fe), with Bader's analysis of the density", "program": "our DFT code", "known_error": "In our tests on over 100 crystals, our DFT code's and VASP's mean charges of an element differed by 0.01 e in the median, and by about 0.3 e at most, in perchlorates, where our DFT code's match a calculation with all the electrons."}, "notes": ["A Bader charge is not an oxidation state: in a salt it's usually smaller, and in an alloy it also counts how the atoms share the space.", "Our own script averages the atoms' charges, and gives any maximum of the density on a bond between two like atoms of a non-metal or metalloid to those atoms.", "The values leave out spin–orbit coupling.", "The remaining notes are on the crystal's structure and ground state.", "In our tests on oxides, the gap in r²SCAN with a U missed measured ones by 0.5 eV on average, and was about as often too wide as too narrow.", "r²SCAN+U can choose the wrong magnetic order, or give one to a crystal that really has none."], "structure": {"cell": {"a": 5.134, "c": 8.672}, "sites": [["Fe", "2b", 0, 0, 0], ["Pt", "2c", "1/3", "2/3", 0.25], ["Sb", "2d", "2/3", "1/3", 0.25], ["O", "12i", 0.0025, 0.3404, 0.6277]], "relaxed_in": "r²SCAN+U (U = 2.5 eV on Fe)", "starting_structure": "a calculated one from the Alexandria database"}, "values": {"mean_charges_e": {"Fe": 2.0, "Pt": 1.64, "Sb": 3.04, "O": -1.11}, "mean_basin_volumes_Å3": {"Fe": 8.1, "Pt": 12.2, "Sb": 8.9, "O": 11.6}}, "ground_state": {"method": "r²SCAN+U", "program": "our DFT code", "energy_above_hull_meV_per_atom": 64, "magnetic_order": "antiferromagnetic"}, "run_times": {"this_property": ["Our DFT code, r²SCAN+U single point with Bader charges (18 atoms, 320 k-points, spin-polarised): 28 s on 16 vCPUs (AMD EPYC)."]}}